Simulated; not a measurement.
{"formula": "TiAl", "space_group": "Pnma", "property": "magnetic ground state among collinear orders", "method": {"name": "r²SCAN", "program": "dft", "known_error": "On metals with no moment on V to Ni or in an f shell in our tests, it told rightly whether a magnet has a net moment or is an antiferromagnet in 4 of 7, gave moments to 7 of 18 that have no magnetic order, and made weak magnets' moments several times too large. Its competing phases and elements may have used one too. Put on one zero, their energies agreed within 0.13 meV per atom in nine of ten, but about one magnetic run in fifty ended in another state."}, "notes": ["The moments are spins alone, and a site's is that within a sphere whose radius is about 0.4 of its atom's shortest bond."], "caution": "Some of these results are doubtful; see the notes after them.", "values": {"magnetic_order": "antiferromagnetic", "kind_of_order_is_decided_in_this_method": false, "net_moment_μB_per_formula_unit": 0.0, "site_moments_μB": {"Ti": [0.4, -0.4]}, "list_of_orders": [{"order": "the ground state's order (spins opposed in none of the Ti–Ti pairs at 2.92 Å and all at 2.94 Å)", "energy_meV_per_magnetic_atom": -2.5}, {"order": "no moments", "energy_meV_per_magnetic_atom": 0}]}, "structure": {"cell": {"a": 5.245, "b": 4.499, "c": 5.462}, "sites": [["Ti", "4c", 0.1168, 0.25, 0.1248], ["Al", "4c", 0.0863, 0.25, 0.6263]], "relaxed_in": "r²SCAN", "starting_structure": "a calculated one from the Open Quantum Materials Database"}, "ground_state": {"method": "r²SCAN", "program": "dft", "energy_above_hull_meV_per_atom": 23}, "notes_on_the_results": {"notes": ["By their coarse meshes of k-points, the list's energies can be several meV off.", "The crystal lies 23 meV per atom above another structure of this formula, one from the Materials Project in space group P4/mmm.", "The magnetic order is undecided, since the lowest states are too close to rank with confidence. The values are for one of them. Spins are parallel out to 2.90 Å, and opposed in all of the Ti–Ti pairs at 2.96 Å and in all at 3.80 Å. The spins form alternating (012) layers, 1.2 Å apart. Only some starts reach its moments, and DFT often gives such a metal moments that the real one lacks, so this one's may not be real.", "This is the lowest state found from 16 collinear starts. The list's distances and energies, per Ti, are from rougher runs with fewer k-points, on the structure relaxed from parallel spins. With the two compared states relaxed and with the full k-points, this state lies 4.0 meV per Ti below the state without moments."]}}